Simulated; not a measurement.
{"formula": "CrTiF6", "space_group": "I4/mmm", "property": "band gap", "method": {"name": "HSE06, without phonons or spin–orbit coupling", "program": "dft", "known_error": "In our tests on 44 magnetic insulators of 3d metals, HSE06 missed the measured gap, mostly an edge of absorption, by 0.7 eV on average, and was usually too wide."}, "notes": ["Whether the gap is direct is judged in the zone of the magnetic cell, which is twice as large as the crystal's primitive cell and folds its bands.", "HSE06 can hold up moments and open a false gap in a compound that is really a metal, as many with one d electron or a mixed valence are.", "The remaining notes are on the crystal's structure and ground state.", "r²SCAN+U can choose the wrong magnetic order, or give one to a crystal that really has none."], "caution": "The crystal's structure or ground state is in some doubt; see the notes after the results.", "values": {"band_gap_eV": 1.74, "gap_type": "indirect", "least_direct_gap_eV": 1.78, "sizes_of_the_largest_moments_within_atomic_spheres_μB": {"Cr": 3.14}}, "structure": {"cell": {"a": 5.491, "c": 8.235}, "sites": [["Cr", "2a", 0, 0, 0], ["Ti", "2b", 0, 0, 0.5], ["F", "4e", 0, 0, 0.2755], ["F", "8h", 0.2563, 0.2563, 0]], "relaxed_in": "r²SCAN+U (U = 1 eV on Cr and 1.4 eV on Ti)", "starting_structure": "a calculated one, made by putting other elements into a structure from the Materials Project or the Crystallography Open Database and relaxing it with the learned potential PET-OMat"}, "ground_state": {"method": "r²SCAN+U", "program": "dft", "energy_above_hull_meV_per_atom": 78, "band_gap_eV": 0.48, "magnetic_order": "antiferromagnetic"}, "notes_on_the_results": {"notes": ["The remaining notes are on the crystal's structure and ground state.", "The crystal lies 78 meV per atom above another structure of this formula, one from our own calculations in space group P-1."]}, "run_times": {"this_property": ["HSE06 single point (16 atoms, 32 k-points, spin-polarised): 27 s on 16 vCPUs (Intel Xeon Platinum 8488C)."]}}